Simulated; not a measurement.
{"formula": "WCo7", "space_group": "P-6m2", "property": "magnetocrystalline anisotropy and orbital moments", "method": {"name": "r²SCAN with spin–orbit coupling, in the projected form, by second variation, summed by tetrahedra, without the spins' canting", "program": "dft", "known_error": "On 20 ferromagnetic metals in our tests, given their measured structures and orders, it had the measured easy direction for 16 and the anisotropy constant within a factor of two for 10, but another order can reverse its sign. r²SCAN has no unique form for spins that can tilt. On 60 random magnets with small cells, in the DFT code but with smearing, older PAW data and coarser k-meshes, the spin–orbit part in its multicollinear form, which we trust less, differed from the projected form's by a median of 21%, and had the other sign for 6."}, "notes": ["With so heavy an element, second variation can be a third off a self-consistent result.", "The anisotropy is for 0 K, and includes the dipolar energy. We haven't tested the orbital moments against measurements.", "An element's sites are numbered as they come in the structure.", "The remaining notes are on the crystal's structure and ground state.", "r²SCAN puts the magnetic metals Cr, Fe and Co too low in energy beside many of their compounds, so one that has been made can seem unstable, most of all where that element is among its competing phases.", "r²SCAN can give a metal moments that are too large, or that the real one lacks, and can choose the wrong order."], "values": {"anisotropy_constant_MJ_per_m3": -1.65, "anisotropy_energy_meV_per_magnetic_atom": -0.13, "easy_plane_at_right_angles_to": "c", "direction_is_clear_of_the_k_point_error": true, "field_that_turns_it_out_of_the_plane_T": 3.6, "spin_magnetisation_T": 1.16, "orbital_moments_μB": {"spins along c": {"W": 0.025, "Co1": 0.095, "Co2": 0.057, "Co3": 0.074}, "spins along a": {"W": 0.04, "Co1": 0.084, "Co2": 0.069, "Co3": 0.061}}}, "structure": {"cell": {"a": 5.03, "c": 4.048}, "sites": [["W", "1a", 0, 0, 0], ["Co", "1d", "1/3", "2/3", 0.5], ["Co", "3j", 0.4991, 0.5009, 0], ["Co", "3k", 0.8277, 0.1723, 0.5]], "relaxed_in": "r²SCAN", "starting_structure": "an ordered model of a disordered alloy, made by putting other elements into a structure from the Materials Project or the Crystallography Open Database and relaxing it with the learned potential PET-OMat"}, "ground_state": {"method": "r²SCAN", "program": "dft", "energy_above_hull_meV_per_atom": 161, "magnetic_order": "ferromagnetic"}, "notes_on_the_results": {"notes": ["Spin–orbit coupling is added to the collinear state by second variation. In r²SCAN the spin moments within atomic spheres are W −0.49, Co1 2.03, Co2 1.43, Co3 1.33 μB. The magnetic atoms are taken to be those of Co1, Co2 and Co3.", "The spins lie in the plane at right angles to c. Along c they cost 0.131 meV per magnetic atom more, so K = −1.65 MJ/m³, to within about 0.23 from the k-points and how they are summed.", "In meV per magnetic atom, the energy along a less that along c is made of −0.169 from spin–orbit coupling in second variation with smearing, +0.036 from removing the smearing and +0.002 from the dipolar fields between the atoms (without a sample's shape). Half the change in each element's spin–orbit energy is W −0.204, Co +0.048. That splits what two elements cause together equally between them, and would add up to the first part if second order were exact.", "Orbital moments are means over a site's atoms, projected on orthogonalised (Löwdin) atomic orbitals, in second variation, and positive where parallel to the atom's spin.", "As a magnet it has no easy axis, and so no magnetic hardness.", "The dipolar part is summed over the spin density of the run without spin–orbit coupling. It leaves out each atom's field on itself, taking an atom to be all the points that lie nearest to it.", "In its projected form, r²SCAN sees the spin density only along the direction that is being tested, so a tilt of the spins away from that direction has no exchange field. Symmetry lets the spins cant when they lie along some of these directions. The projected form leaves out the energy of that canting, which can exceed the whole anisotropy, and reverse its sign.", "The finest k-mesh has 15,552 points. The directions' energies are summed on it by tetrahedra, which have no smearing but converge more slowly with the k-mesh. The density, the spin and orbital moments and the elements' shares have a Gaussian smearing of 0.1 eV. The PAW data and the cutoff, of 561 eV, are the defaults of the DFT code."]}, "run_times": {"this_property": ["r²SCAN single point (8 atoms, 576 k-points, spin-polarised): 18 s on 4 vCPUs (Intel Xeon).", "NumPy and SciPy, dipolar sum over the spin density: 3 s on 4 vCPUs (Intel Xeon).", "r²SCAN single point with force-theorem magnetic anisotropy, continued from the converged state, 2 runs (8 atoms, 576 k-points, spin-polarised): 4.0 min (4,608-point k-mesh for the non-self-consistent bands) and 9.1 min (15,552-point k-mesh for the non-self-consistent bands) on 4 vCPUs (Intel Xeon).", "Together these used 54 vCPU-minutes."]}}